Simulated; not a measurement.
{"material": "amorphous AlDyO₃ on 4H-SiC", "family": "amorphous insulators on GaN and silicon carbide", "design": {"channel": "4H-SiC", "host": "Dy", "guest": "Al", "share": 0.5, "nitrogen": 0}, "what": "one periodic stack of amorphous AlDyO₃ and 4H-SiC(0001), with two interfaces", "formula": "Al20Dy20C120H24O72Si120", "method": "Quenched from the melt with the learned potential PET-MAD, and partly relaxed in r²SCAN (our DFT code) with the channel's inner planes held. The barriers use this stack's line-up, HSE06 edges for the channel, and dielectric-dependent PBE0 edges for the vibrating glass. The channel is two mirrored halves, whose backs are capped with hydrogen and face each other across a gap.", "check_against_measurements": {"summary": "Barriers for holes were compared with 18 photoemission values from three groups, mostly of simple oxides on GaN. A change of insulator within one group's values was 0.63 eV off, against 1.03 eV for predicting no change, but among the metal oxides alone it was hardly better than predicting no change. Barriers for electrons failed the same check (1.6 eV off, no better than no change), and oxynitrides, the interface's own dipole and the other properties are unchecked.", "properties": {"barrier for holes": {"bar": "missed, with an error in a change of 0.63 eV, where 0.5 was allowed and predicting no change gives 1.03", "least_change_taken_as_resolved": "0.65 eV"}}, "failed": {"barrier for electrons": "an error in a change of 1.63 eV, against a bar of 0.50 and 1.60 for predicting no change"}}, "known_limit": "Against 12 measured cases on GaN and SiC, ten of this method's conduction edges were within about 0.8 eV, as often high as low. MgO's was about 3 eV too low, and that of an oxide of Al and Ti 1.5 eV too high. So a change in the barrier for electrons between insulators was no better than predicting none. Where our DFT code holds a lanthanide's 4f shell in the core, it uses pslibrary's PAW files with an added f projector. That projector was set by agreement with VASP, so a repeat in VASP isn't wholly independent.", "caveats": ["The learned potential treated Dy as Y. DFT has Dy with its 4f shell in the core, so the edges leave out any 4f levels.", "By our own rule, a cell is partly crystallised if its cations' strongest Bragg peak is over half a perfect crystal's. Glassy ones have 0.15 to 0.4 of it, and some lie between.", "The hybrid's gaps of these glasses can miss those of real films by about 2 eV either way. Silica's is 9.9 eV against a measured 8.9 (Afanas'ev and Stesmans, 2000), and MgO's barriers on GaN are 2.3 eV for holes and 0.1 for electrons, against a measured 1.2 and 2.8 (Supardan and colleagues, 2019)."], "against_photoemission": "This very pair wasn't compared. In the check's Al₂O₃ on 4H-SiC, the insulator's conduction edge over the channel's valence edge is 0.82 eV below one group's measured value, and the barrier for holes is 0.71 eV above one group's measured value. In the check's Al₂Hf₂O₇ on 4H-SiC, the insulator's conduction edge over the channel's valence edge is 0.24 eV below one group's measured value, and the barrier for holes is 1.01 eV above one group's measured value. This design may miss by another amount.", "quench_ps": 13.8, "partly_crystallised": false, "strongest_bragg_peak_of_the_cations": 0.267, "barriers_ev": {"electrons": 0.974, "holes": 2.19}, "r2scan_gap_at_one_k_point_ev": 1.902, "largest_force_left_ev_angstrom": 0.115, "structure_from_learned_potential": {"lattice_angstrom": [[9.228, 5.328, 0.0], [-9.228, 5.328, 0.0], [0.0, 0.0, 45.238]], "sites_fractional": [["Si", 0.9988, 0.5061, 0.6051], ["Si", 0.1695, 0.8376, 0.6065], ["Si", 0.0027, 0.0091, 0.6049], ["Si", 0.1653, 0.335, 0.6034], ["Si", 0.3378, 0.6749, 0.6064], ["Si", 0.3345, 0.1704, 0.6053], ["Si", 0.5006, 0.5041, 0.607], ["Si", 0.6721, 0.8429, 0.6101], ["Si", 0.5004, 0.0031, 0.6073], ["Si", 0.6623, 0.335, 0.6052], ["Si", 0.8322, 0.6685, 0.6058], ["Si", 0.8319, 0.1712, 0.6057], ["C", 0.1689, 0.6714, 0.5922], ["C", 0.3338, 0.0029, 0.5924], ["C", 0.1695, 0.1708, 0.5905], ["C", 0.3348, 0.5045, 0.5928], ["C", 0.5056, 0.8387, 0.5931], ["C", 0.4987, 0.3382, 0.5917], ["C", 0.6665, 0.6728, 0.5942], ["C", 0.8328, 0.0043, 0.5926], ["C", 0.6659, 0.1698, 0.5922], ["C", 0.8303, 0.502, 0.5914], ["C", 0.0009, 0.8372, 0.5929], ["C", 0.9985, 0.3375, 0.5916], ["Si", 0.1673, 0.6678, 0.5503], ["Si", 0.3332, 0.0, 0.5504], ["Si", 0.1673, 0.1671, 0.5495], ["Si", 0.3341, 0.501, 0.5504], ["Si", 0.5017, 0.8345, 0.551], ["Si", 0.4996, 0.3344, 0.55], ["Si", 0.6663, 0.6681, 0.551], ["Si", 0.8321, 0.0, 0.5505], ["Si", 0.6664, 0.1669, 0.5503], ["Si", 0.8326, 0.5002, 0.5499], ["Si", 0.0003, 0.8338, 0.5505], ["Si", 0.9992, 0.3339, 0.5499], ["C", 0.1667, 0.5, 0.5363], ["C", 0.3333, 0.8333, 0.5363], ["C", 0.1667, 1.0, 0.5363], ["C", 0.3333, 0.3333, 0.5363], ["C", 0.5, 0.6667, 0.5363], ["C", 0.5, 0.1667, 0.5363], ["C", 0.6667, 0.5, 0.5363], ["C", 0.8333, 0.8333, 0.5363], ["C", 0.6667, 1.0, 0.5363], ["C", 0.8333, 0.3333, 0.5363], ["C", 0.0, 0.6667, 0.5363], ["C", 0.0, 0.1667, 0.5363], ["Si", 0.1667, 0.5, 0.4945], ["Si", 0.3333, 0.8333, 0.4945], ["Si", 0.1667, 1.0, 0.4945], ["Si", 0.3333, 0.3333, 0.4945], ["Si", 0.5, 0.6667, 0.4945], ["Si", 0.5, 0.1667, 0.4945], ["Si", 0.6667, 0.5, 0.4945], ["Si", 0.8333, 0.8333, 0.4945], ["Si", 0.6667, 1.0, 0.4945], ["Si", 0.8333, 0.3333, 0.4945], ["Si", 0.0, 0.6667, 0.4945], ["Si", 0.0, 0.1667, 0.4945], ["C", 0.1667, 0.6667, 0.4805], ["C", 0.3333, 0.0, 0.4805], ["C", 0.1667, 0.1667, 0.4805], ["C", 0.3333, 0.5, 0.4805], ["C", 0.5, 0.8333, 0.4805], ["C", 0.5, 0.3333, 0.4805], ["C", 0.6667, 0.6667, 0.4805], ["C", 0.8333, 0.0, 0.4805], ["C", 0.6667, 0.1667, 0.4805], ["C", 0.8333, 0.5, 0.4805], ["C", 0.0, 0.8333, 0.4805], ["C", 0.0, 0.3333, 0.4805], ["Si", 0.1667, 0.6667, 0.4388], ["Si", 0.3333, 0.0, 0.4388], ["Si", 0.1667, 0.1667, 0.4388], ["Si", 0.3333, 0.5, 0.4388], ["Si", 0.5, 0.8333, 0.4388], ["Si", 0.5, 0.3333, 0.4388], ["Si", 0.6667, 0.6667, 0.4388], ["Si", 0.8333, 0.0, 0.4388], ["Si", 0.6667, 0.1667, 0.4388], ["Si", 0.8333, 0.5, 0.4388], ["Si", 0.0, 0.8333, 0.4388], ["Si", 0.0, 0.3333, 0.4388], ["C", 1.0, 0.5, 0.425], ["C", 0.1667, 0.8333, 0.425], ["C", 0.0, 0.0, 0.425], ["C", 0.1667, 0.3333, 0.425], ["C", 0.3333, 0.6667, 0.425], ["C", 0.3333, 0.1667, 0.425], ["C", 0.5, 0.5, 0.425], ["C", 0.6667, 0.8333, 0.425], ["C", 0.5, 1.0, 0.425], ["C", 0.6667, 0.3333, 0.425], ["C", 0.8333, 0.6667, 0.425], ["C", 0.8333, 0.1667, 0.425], ["Si", 1.0, 0.5, 0.3831], ["Si", 0.1667, 0.8333, 0.3831], ["Si", 0.0, 0.0, 0.3831], ["Si", 0.1667, 0.3333, 0.3831], ["Si", 0.3333, 0.6667, 0.3831], ["Si", 0.3333, 0.1667, 0.3831], ["Si", 0.5, 0.5, 0.3831], ["Si", 0.6667, 0.8333, 0.3831], ["Si", 0.5, 1.0, 0.3831], ["Si", 0.6667, 0.3333, 0.3831], ["Si", 0.8333, 0.6667, 0.3831], ["Si", 0.8333, 0.1667, 0.3831], ["C", 0.1667, 0.6667, 0.3692], ["C", 0.3333, 0.0, 0.3692], ["C", 0.1667, 0.1667, 0.3692], ["C", 0.3333, 0.5, 0.3692], ["C", 0.5, 0.8333, 0.3692], ["C", 0.5, 0.3333, 0.3692], ["C", 0.6667, 0.6667, 0.3692], ["C", 0.8333, 0.0, 0.3692], ["C", 0.6667, 0.1667, 0.3692], ["C", 0.8333, 0.5, 0.3692], ["C", 0.0, 0.8333, 0.3692], ["C", 0.0, 0.3333, 0.3692], ["H", 0.1667, 0.6667, 0.3455], ["H", 0.3333, 0.0, 0.3455], ["H", 0.1667, 0.1667, 0.3455], ["H", 0.3333, 0.5, 0.3455], ["H", 0.5, 0.8333, 0.3455], ["H", 0.5, 0.3333, 0.3455], ["H", 0.6667, 0.6667, 0.3455], ["H", 0.8333, 0.0, 0.3455], ["H", 0.6667, 0.1667, 0.3455], ["H", 0.8333, 0.5, 0.3455], ["H", 0.0, 0.8333, 0.3455], ["H", 0.0, 0.3333, 0.3455], ["Si", 0.9998, 0.5003, 0.0001], ["Si", 0.1658, 0.8331, 0.0016], ["Si", 0.0052, 0.0016, 0.9979], ["Si", 0.16, 0.328, 0.9992], ["Si", 0.3347, 0.6752, 0.0002], ["Si", 0.3333, 0.1667, 0.0001], ["Si", 0.5005, 0.5007, 0.0069], ["Si", 0.6653, 0.8388, 0.9972], ["Si", 0.4975, 0.0012, 0.0011], ["Si", 0.67, 0.3355, 0.998], ["Si", 0.8409, 0.6686, 0.9986], ["Si", 0.8273, 0.1629, 0.9989], ["C", 0.1668, 0.6669, 0.0149], ["C", 0.332, 0.0005, 0.0146], ["C", 0.1673, 0.1677, 0.0139], ["C", 0.3313, 0.5012, 0.012], ["C", 0.5017, 0.8356, 0.0144], ["C", 0.5014, 0.3341, 0.0135], ["C", 0.669, 0.6699, 0.0111], ["C", 0.8353, 0.999, 0.0124], ["C", 0.6647, 0.1677, 0.0137], ["C", 0.8334, 0.5007, 0.0138], ["C", 0.001, 0.836, 0.0141], ["C", 0.9963, 0.3311, 0.0133], ["Si", 0.1666, 0.667, 0.056], ["Si", 0.3328, 0.9998, 0.056], ["Si", 0.1658, 0.1661, 0.0554], ["Si", 0.3321, 0.5, 0.0559], ["Si", 0.5007, 0.8343, 0.0557], ["Si", 0.5005, 0.3329, 0.0561], ["Si", 0.6681, 0.6683, 0.0554], ["Si", 0.8339, 0.9999, 0.0547], ["Si", 0.6669, 0.1672, 0.0553], ["Si", 0.8337, 0.4999, 0.0553], ["Si", 0.0003, 0.8341, 0.0556], ["Si", 0.9985, 0.3322, 0.0552], ["C", 0.1667, 0.5, 0.0695], ["C", 0.3333, 0.8333, 0.0695], ["C", 0.1667, 1.0, 0.0695], ["C", 0.3333, 0.3333, 0.0695], ["C", 0.5, 0.6667, 0.0695], ["C", 0.5, 0.1667, 0.0695], ["C", 0.6667, 0.5, 0.0695], ["C", 0.8333, 0.8333, 0.0695], ["C", 0.6667, 1.0, 0.0695], ["C", 0.8333, 0.3333, 0.0695], ["C", 0.0, 0.6667, 0.0695], ["C", 0.0, 0.1667, 0.0695], ["Si", 0.1667, 0.5, 0.1113], ["Si", 0.3333, 0.8333, 0.1113], ["Si", 0.1667, 1.0, 0.1113], ["Si", 0.3333, 0.3333, 0.1113], ["Si", 0.5, 0.6667, 0.1113], ["Si", 0.5, 0.1667, 0.1113], ["Si", 0.6667, 0.5, 0.1113], ["Si", 0.8333, 0.8333, 0.1113], ["Si", 0.6667, 1.0, 0.1113], ["Si", 0.8333, 0.3333, 0.1113], ["Si", 0.0, 0.6667, 0.1113], ["Si", 0.0, 0.1667, 0.1113], ["C", 0.1667, 0.6667, 0.1253], ["C", 0.3333, 0.0, 0.1253], ["C", 0.1667, 0.1667, 0.1253], ["C", 0.3333, 0.5, 0.1253], ["C", 0.5, 0.8333, 0.1253], ["C", 0.5, 0.3333, 0.1253], ["C", 0.6667, 0.6667, 0.1253], ["C", 0.8333, 0.0, 0.1253], ["C", 0.6667, 0.1667, 0.1253], ["C", 0.8333, 0.5, 0.1253], ["C", 0.0, 0.8333, 0.1253], ["C", 0.0, 0.3333, 0.1253], ["Si", 0.1667, 0.6667, 0.167], ["Si", 0.3333, 0.0, 0.167], ["Si", 0.1667, 0.1667, 0.167], ["Si", 0.3333, 0.5, 0.167], ["Si", 0.5, 0.8333, 0.167], ["Si", 0.5, 0.3333, 0.167], ["Si", 0.6667, 0.6667, 0.167], ["Si", 0.8333, 0.0, 0.167], ["Si", 0.6667, 0.1667, 0.167], ["Si", 0.8333, 0.5, 0.167], ["Si", 0.0, 0.8333, 0.167], ["Si", 0.0, 0.3333, 0.167], ["C", 1.0, 0.5, 0.1808], ["C", 0.1667, 0.8333, 0.1808], ["C", 0.0, 0.0, 0.1808], ["C", 0.1667, 0.3333, 0.1808], ["C", 0.3333, 0.6667, 0.1808], ["C", 0.3333, 0.1667, 0.1808], ["C", 0.5, 0.5, 0.1808], ["C", 0.6667, 0.8333, 0.1808], ["C", 0.5, 1.0, 0.1808], ["C", 0.6667, 0.3333, 0.1808], ["C", 0.8333, 0.6667, 0.1808], ["C", 0.8333, 0.1667, 0.1808], ["Si", 1.0, 0.5, 0.2226], ["Si", 0.1667, 0.8333, 0.2226], ["Si", 0.0, 0.0, 0.2226], ["Si", 0.1667, 0.3333, 0.2226], ["Si", 0.3333, 0.6667, 0.2226], ["Si", 0.3333, 0.1667, 0.2226], ["Si", 0.5, 0.5, 0.2226], ["Si", 0.6667, 0.8333, 0.2226], ["Si", 0.5, 1.0, 0.2226], ["Si", 0.6667, 0.3333, 0.2226], ["Si", 0.8333, 0.6667, 0.2226], ["Si", 0.8333, 0.1667, 0.2226], ["C", 0.1667, 0.6667, 0.2366], ["C", 0.3333, 0.0, 0.2366], ["C", 0.1667, 0.1667, 0.2366], ["C", 0.3333, 0.5, 0.2366], ["C", 0.5, 0.8333, 0.2366], ["C", 0.5, 0.3333, 0.2366], ["C", 0.6667, 0.6667, 0.2366], ["C", 0.8333, 0.0, 0.2366], ["C", 0.6667, 0.1667, 0.2366], ["C", 0.8333, 0.5, 0.2366], ["C", 0.0, 0.8333, 0.2366], ["C", 0.0, 0.3333, 0.2366], ["H", 0.1667, 0.6667, 0.2602], ["H", 0.3333, 0.0, 0.2602], ["H", 0.1667, 0.1667, 0.2602], ["H", 0.3333, 0.5, 0.2602], ["H", 0.5, 0.8333, 0.2602], ["H", 0.5, 0.3333, 0.2602], ["H", 0.6667, 0.6667, 0.2602], ["H", 0.8333, 0.0, 0.2602], ["H", 0.6667, 0.1667, 0.2602], ["H", 0.8333, 0.5, 0.2602], ["H", 0.0, 0.8333, 0.2602], ["H", 0.0, 0.3333, 0.2602], ["O", 0.9954, 0.8199, 0.6873], ["Al", 0.6254, 0.9799, 0.9417], ["O", 0.4953, 0.1886, 0.891], ["O", 0.6413, 0.3293, 0.6412], ["O", 0.1748, 0.269, 0.7936], ["Dy", 0.4093, 0.7041, 0.8642], ["O", 0.4966, 0.9996, 0.6425], ["O", 0.1652, 0.8272, 0.9648], ["O", 0.6907, 0.8536, 0.6476], ["Dy", 0.03, 0.1853, 0.7558], ["O", 0.0084, 0.3745, 0.7725], ["O", 0.3459, 0.6825, 0.6424], ["Dy", 0.388, 0.8746, 0.6807], ["O", 0.9515, 0.0828, 0.6904], ["Al", 0.6215, 0.0552, 0.7332], ["O", 0.6298, 0.8018, 0.8752], ["O", 0.824, 0.392, 0.7374], ["Al", 0.7511, 0.9869, 0.8772], ["Al", 0.9996, 0.6528, 0.9437], ["O", 0.4288, 0.5993, 0.8217], ["O", 0.5184, 0.5526, 0.7249], ["O", 0.0194, 0.358, 0.6852], ["Dy", 0.7538, 0.6859, 0.887], ["O", 0.1749, 0.0134, 0.8158], ["Al", 0.4806, 0.3303, 0.663], ["O", 0.0013, 0.7403, 0.8568], ["O", 0.326, 0.3153, 0.6869], ["Dy", 0.2097, 0.502, 0.9325], ["O", 0.7999, 0.6561, 0.7302], ["Dy", 0.7124, 0.7672, 0.7519], ["O", 0.6835, 0.5976, 0.8436], ["O", 0.8133, 0.4033, 0.8594], ["Al", 0.8178, 0.2885, 0.7684], ["O", 0.6522, 0.5631, 0.7852], ["Al", 0.3558, 0.3849, 0.7236], ["O", 0.2645, 0.6548, 0.6994], ["O", 0.3355, 0.5219, 0.8929], ["Dy", 0.8373, 0.5701, 0.8193], ["O", 0.7574, 0.3178, 0.8028], ["O", 0.1843, 0.1753, 0.9129], ["O", 0.1631, 0.8309, 0.6439], ["Al", 0.7594, 0.9753, 0.6812], ["O", 0.8378, 0.1778, 0.6428], ["Al", 0.9992, 0.2132, 0.6619], ["O", 0.9574, 0.9499, 0.7633], ["Dy", 0.024, 0.5488, 0.8807], ["O", 0.199, 0.3855, 0.7326], ["Dy", 0.0702, 0.497, 0.7251], ["Dy", 0.1009, 0.9879, 0.8732], ["Al", 0.31, 0.8288, 0.942], ["O", 0.0127, 0.3672, 0.908], ["O", 0.3389, 0.1639, 0.9647], ["O", 0.6539, 0.8495, 0.9615], ["Dy", 0.6316, 0.4195, 0.7426], ["O", 0.8676, 0.6783, 0.9636], ["O", 0.1638, 0.6807, 0.9203], ["Al", 0.9709, 0.7079, 0.7172], ["O", 0.0319, 0.014, 0.9615], ["O", 0.3217, 0.0266, 0.7023], ["Dy", 0.9668, 0.1592, 0.9274], ["O", 0.3327, 0.6905, 0.9642], ["O", 0.3784, 0.2645, 0.7455], ["O", 0.1484, 0.3231, 0.9635], ["O", 0.8842, 0.5872, 0.9116], ["O", 0.8365, 0.6644, 0.6424], ["Al", 0.7569, 0.2504, 0.8382], ["Al", 0.4036, 0.0003, 0.8929], ["O", 0.6175, 0.4022, 0.6918], ["Dy", 0.2747, 0.501, 0.6719], ["O", 0.1532, 0.3272, 0.6396], ["O", 0.4571, 0.8954, 0.9156], ["O", 0.7374, 0.0656, 0.9106], ["O", 0.5905, 0.4821, 0.9042], ["O", 0.0144, 0.0404, 0.6401], ["Al", 0.0849, 0.9212, 0.7818], ["O", 0.4347, 0.3383, 0.8273], ["Al", 0.5392, 0.5222, 0.8178], ["O", 0.7009, 0.8335, 0.7072], ["Al", 0.377, 0.1031, 0.738], ["O", 0.5637, 0.1754, 0.7456], ["O", 0.9397, 0.5667, 0.692], ["Al", 0.998, 0.6802, 0.6596], ["O", 0.7511, 0.0958, 0.8482], ["Dy", 0.3782, 0.3378, 0.8839], ["O", 0.0096, 0.5137, 0.9644], ["O", 0.2398, 0.9618, 0.9136], ["Al", 0.2823, 0.8158, 0.7536], ["Al", 0.201, 0.0667, 0.94], ["O", 0.3416, 0.1773, 0.6418], ["O", 0.5017, 0.4981, 0.6449], ["Dy", 0.6926, 0.652, 0.6823], ["Dy", 0.1549, 0.0441, 0.6757], ["O", 0.4516, 0.8937, 0.7351], ["O", 0.7773, 0.1103, 0.7565], ["O", 0.9884, 0.5205, 0.6408], ["O", 0.2745, 0.7201, 0.7853], ["Dy", 0.688, 0.3569, 0.9157], ["O", 0.9027, 0.9639, 0.8883], ["O", 0.8042, 0.1416, 0.9632], ["O", 0.1631, 0.589, 0.8403], ["O", 0.2568, 0.9681, 0.7635], ["Dy", 0.7929, 0.3365, 0.6767], ["Dy", 0.1992, 0.804, 0.824], ["O", 0.1882, 0.1983, 0.8555], ["O", 0.3543, 0.8965, 0.8602], ["O", 0.1092, 0.7173, 0.7379], ["O", 0.0058, 0.7425, 0.7944], ["Dy", 0.2123, 0.4999, 0.8008], ["Al", 0.2521, 0.2077, 0.8198], ["O", 0.4848, 0.9868, 0.9648], ["O", 0.6664, 0.3364, 0.9627], ["O", 0.6706, 0.072, 0.6951]]}, "structure_after_r2scan": {"lattice_angstrom": [[9.228, 5.328, 0.0], [-9.228, 5.328, 0.0], [0.0, 0.0, 45.238]], "sites_fractional": [["Si", 0.9989, 0.5029, 0.605], ["Si", 0.1681, 0.8347, 0.6063], ["Si", 0.0023, 0.0065, 0.6048], ["Si", 0.1651, 0.3322, 0.6034], ["Si", 0.3371, 0.6718, 0.6067], ["Si", 0.334, 0.167, 0.605], ["Si", 0.5007, 0.5006, 0.6072], ["Si", 0.6718, 0.8396, 0.61], ["Si", 0.4994, 0.0001, 0.6073], ["Si", 0.6629, 0.3324, 0.6051], ["Si", 0.8323, 0.6658, 0.6058], ["Si", 0.8323, 0.1688, 0.6055], ["C", 0.1688, 0.6691, 0.5922], ["C", 0.3331, 1.0, 0.5922], ["C", 0.1694, 0.1684, 0.5904], ["C", 0.3349, 0.5021, 0.593], ["C", 0.5048, 0.8359, 0.5932], ["C", 0.4989, 0.3355, 0.5916], ["C", 0.6663, 0.6697, 0.5943], ["C", 0.8328, 0.0018, 0.5925], ["C", 0.6657, 0.167, 0.5923], ["C", 0.8306, 0.4997, 0.5913], ["C", 0.9999, 0.835, 0.5928], ["C", 0.9988, 0.3353, 0.5914], ["Si", 0.1674, 0.6674, 0.5504], ["Si", 0.3331, 0.9995, 0.5504], ["Si", 0.1674, 0.1667, 0.5495], ["Si", 0.3341, 0.5005, 0.5505], ["Si", 0.5016, 0.834, 0.5511], ["Si", 0.4996, 0.334, 0.5501], ["Si", 0.6662, 0.6675, 0.5511], ["Si", 0.8321, 0.9996, 0.5505], ["Si", 0.6664, 0.1663, 0.5504], ["Si", 0.8325, 0.4997, 0.55], ["Si", 0.0002, 0.8335, 0.5505], ["Si", 0.9992, 0.3335, 0.5499], ["C", 0.1667, 0.5, 0.5363], ["C", 0.3333, 0.8333, 0.5363], ["C", 0.1667, 1.0, 0.5363], ["C", 0.3333, 0.3333, 0.5363], ["C", 0.5, 0.6667, 0.5363], ["C", 0.5, 0.1667, 0.5363], ["C", 0.6667, 0.5, 0.5363], ["C", 0.8333, 0.8333, 0.5363], ["C", 0.6667, 1.0, 0.5363], ["C", 0.8333, 0.3333, 0.5363], ["C", 0.0, 0.6667, 0.5363], ["C", 0.0, 0.1667, 0.5363], ["Si", 0.1667, 0.5, 0.4945], ["Si", 0.3333, 0.8333, 0.4945], ["Si", 0.1667, 1.0, 0.4945], ["Si", 0.3333, 0.3333, 0.4945], ["Si", 0.5, 0.6667, 0.4945], ["Si", 0.5, 0.1667, 0.4945], ["Si", 0.6667, 0.5, 0.4945], ["Si", 0.8333, 0.8333, 0.4945], ["Si", 0.6667, 1.0, 0.4945], ["Si", 0.8333, 0.3333, 0.4945], ["Si", 0.0, 0.6667, 0.4945], ["Si", 0.0, 0.1667, 0.4945], ["C", 0.1667, 0.6667, 0.4805], ["C", 0.3333, 0.0, 0.4805], ["C", 0.1667, 0.1667, 0.4805], ["C", 0.3333, 0.5, 0.4805], ["C", 0.5, 0.8333, 0.4805], ["C", 0.5, 0.3333, 0.4805], ["C", 0.6667, 0.6667, 0.4805], ["C", 0.8333, 0.0, 0.4805], ["C", 0.6667, 0.1667, 0.4805], ["C", 0.8333, 0.5, 0.4805], ["C", 0.0, 0.8333, 0.4805], ["C", 0.0, 0.3333, 0.4805], ["Si", 0.1667, 0.6667, 0.4388], ["Si", 0.3333, 0.0, 0.4388], ["Si", 0.1667, 0.1667, 0.4388], ["Si", 0.3333, 0.5, 0.4388], ["Si", 0.5, 0.8333, 0.4388], ["Si", 0.5, 0.3333, 0.4388], ["Si", 0.6667, 0.6667, 0.4388], ["Si", 0.8333, 0.0, 0.4388], ["Si", 0.6667, 0.1667, 0.4388], ["Si", 0.8333, 0.5, 0.4388], ["Si", 0.0, 0.8333, 0.4388], ["Si", 0.0, 0.3333, 0.4388], ["C", 1.0, 0.5, 0.425], ["C", 0.1667, 0.8333, 0.425], ["C", 0.0, 0.0, 0.425], ["C", 0.1667, 0.3333, 0.425], ["C", 0.3333, 0.6667, 0.425], ["C", 0.3333, 0.1667, 0.425], ["C", 0.5, 0.5, 0.425], ["C", 0.6667, 0.8333, 0.425], ["C", 0.5, 1.0, 0.425], ["C", 0.6667, 0.3333, 0.425], ["C", 0.8333, 0.6667, 0.425], ["C", 0.8333, 0.1667, 0.425], ["Si", 1.0, 0.5, 0.3831], ["Si", 0.1667, 0.8333, 0.3831], ["Si", 0.0, 0.0, 0.3831], ["Si", 0.1667, 0.3333, 0.3831], ["Si", 0.3333, 0.6667, 0.3831], ["Si", 0.3333, 0.1667, 0.3831], ["Si", 0.5, 0.5, 0.3831], ["Si", 0.6667, 0.8333, 0.3831], ["Si", 0.5, 1.0, 0.3831], ["Si", 0.6667, 0.3333, 0.3831], ["Si", 0.8333, 0.6667, 0.3831], ["Si", 0.8333, 0.1667, 0.3831], ["C", 0.1667, 0.6667, 0.3692], ["C", 0.3333, 0.0, 0.3692], ["C", 0.1667, 0.1667, 0.3692], ["C", 0.3333, 0.5, 0.3692], ["C", 0.5, 0.8333, 0.3692], ["C", 0.5, 0.3333, 0.3692], ["C", 0.6667, 0.6667, 0.3692], ["C", 0.8333, 0.0, 0.3692], ["C", 0.6667, 0.1667, 0.3692], ["C", 0.8333, 0.5, 0.3692], ["C", 0.0, 0.8333, 0.3692], ["C", 0.0, 0.3333, 0.3692], ["H", 0.1667, 0.6667, 0.3455], ["H", 0.3333, 0.0, 0.3455], ["H", 0.1667, 0.1667, 0.3455], ["H", 0.3333, 0.5, 0.3455], ["H", 0.5, 0.8333, 0.3455], ["H", 0.5, 0.3333, 0.3455], ["H", 0.6667, 0.6667, 0.3455], ["H", 0.8333, 0.0, 0.3455], ["H", 0.6667, 0.1667, 0.3455], ["H", 0.8333, 0.5, 0.3455], ["H", 0.0, 0.8333, 0.3455], ["H", 0.0, 0.3333, 0.3455], ["Si", 0.9991, 0.4972, 0.0002], ["Si", 0.165, 0.8305, 0.0014], ["Si", 0.0045, 0.9987, 0.9982], ["Si", 0.1596, 0.3252, 0.999], ["Si", 0.3336, 0.6726, 0.0], ["Si", 0.3328, 0.1644, 0.0], ["Si", 0.5001, 0.4988, 0.0064], ["Si", 0.6645, 0.8352, 0.9975], ["Si", 0.497, 0.9986, 0.0007], ["Si", 0.669, 0.3331, 0.998], ["Si", 0.8403, 0.6658, 0.9984], ["Si", 0.8267, 0.1602, 0.9986], ["C", 0.1659, 0.6647, 0.0148], ["C", 0.3317, 0.9982, 0.0144], ["C", 0.1671, 0.1655, 0.0139], ["C", 0.3308, 0.4992, 0.0119], ["C", 0.5008, 0.8333, 0.0143], ["C", 0.5005, 0.3321, 0.0135], ["C", 0.669, 0.6677, 0.0113], ["C", 0.8348, 0.9969, 0.0123], ["C", 0.6642, 0.1654, 0.0135], ["C", 0.8328, 0.4982, 0.0138], ["C", 0.0003, 0.8332, 0.014], ["C", 0.9959, 0.3286, 0.0131], ["Si", 0.1665, 0.6667, 0.0558], ["Si", 0.3326, 0.9992, 0.0558], ["Si", 0.1657, 0.1657, 0.0553], ["Si", 0.3322, 0.4997, 0.0558], ["Si", 0.5004, 0.8339, 0.0556], ["Si", 0.5003, 0.3326, 0.056], ["Si", 0.668, 0.6676, 0.0554], ["Si", 0.8338, 0.9996, 0.0546], ["Si", 0.6668, 0.1667, 0.0551], ["Si", 0.8335, 0.4995, 0.0552], ["Si", 0.0002, 0.8335, 0.0554], ["Si", 0.9982, 0.3315, 0.055], ["C", 0.1667, 0.5, 0.0695], ["C", 0.3333, 0.8333, 0.0695], ["C", 0.1667, 1.0, 0.0695], ["C", 0.3333, 0.3333, 0.0695], ["C", 0.5, 0.6667, 0.0695], ["C", 0.5, 0.1667, 0.0695], ["C", 0.6667, 0.5, 0.0695], ["C", 0.8333, 0.8333, 0.0695], ["C", 0.6667, 1.0, 0.0695], ["C", 0.8333, 0.3333, 0.0695], ["C", 0.0, 0.6667, 0.0695], ["C", 0.0, 0.1667, 0.0695], ["Si", 0.1667, 0.5, 0.1113], ["Si", 0.3333, 0.8333, 0.1113], ["Si", 0.1667, 1.0, 0.1113], ["Si", 0.3333, 0.3333, 0.1113], ["Si", 0.5, 0.6667, 0.1113], ["Si", 0.5, 0.1667, 0.1113], ["Si", 0.6667, 0.5, 0.1113], ["Si", 0.8333, 0.8333, 0.1113], ["Si", 0.6667, 1.0, 0.1113], ["Si", 0.8333, 0.3333, 0.1113], ["Si", 0.0, 0.6667, 0.1113], ["Si", 0.0, 0.1667, 0.1113], ["C", 0.1667, 0.6667, 0.1253], ["C", 0.3333, 0.0, 0.1253], ["C", 0.1667, 0.1667, 0.1253], ["C", 0.3333, 0.5, 0.1253], ["C", 0.5, 0.8333, 0.1253], ["C", 0.5, 0.3333, 0.1253], ["C", 0.6667, 0.6667, 0.1253], ["C", 0.8333, 0.0, 0.1253], ["C", 0.6667, 0.1667, 0.1253], ["C", 0.8333, 0.5, 0.1253], ["C", 0.0, 0.8333, 0.1253], ["C", 0.0, 0.3333, 0.1253], ["Si", 0.1667, 0.6667, 0.167], ["Si", 0.3333, 0.0, 0.167], ["Si", 0.1667, 0.1667, 0.167], ["Si", 0.3333, 0.5, 0.167], ["Si", 0.5, 0.8333, 0.167], ["Si", 0.5, 0.3333, 0.167], ["Si", 0.6667, 0.6667, 0.167], ["Si", 0.8333, 0.0, 0.167], ["Si", 0.6667, 0.1667, 0.167], ["Si", 0.8333, 0.5, 0.167], ["Si", 0.0, 0.8333, 0.167], ["Si", 0.0, 0.3333, 0.167], ["C", 1.0, 0.5, 0.1808], ["C", 0.1667, 0.8333, 0.1808], ["C", 0.0, 0.0, 0.1808], ["C", 0.1667, 0.3333, 0.1808], ["C", 0.3333, 0.6667, 0.1808], ["C", 0.3333, 0.1667, 0.1808], ["C", 0.5, 0.5, 0.1808], ["C", 0.6667, 0.8333, 0.1808], ["C", 0.5, 1.0, 0.1808], ["C", 0.6667, 0.3333, 0.1808], ["C", 0.8333, 0.6667, 0.1808], ["C", 0.8333, 0.1667, 0.1808], ["Si", 1.0, 0.5, 0.2226], ["Si", 0.1667, 0.8333, 0.2226], ["Si", 0.0, 0.0, 0.2226], ["Si", 0.1667, 0.3333, 0.2226], ["Si", 0.3333, 0.6667, 0.2226], ["Si", 0.3333, 0.1667, 0.2226], ["Si", 0.5, 0.5, 0.2226], ["Si", 0.6667, 0.8333, 0.2226], ["Si", 0.5, 1.0, 0.2226], ["Si", 0.6667, 0.3333, 0.2226], ["Si", 0.8333, 0.6667, 0.2226], ["Si", 0.8333, 0.1667, 0.2226], ["C", 0.1667, 0.6667, 0.2366], ["C", 0.3333, 0.0, 0.2366], ["C", 0.1667, 0.1667, 0.2366], ["C", 0.3333, 0.5, 0.2366], ["C", 0.5, 0.8333, 0.2366], ["C", 0.5, 0.3333, 0.2366], ["C", 0.6667, 0.6667, 0.2366], ["C", 0.8333, 0.0, 0.2366], ["C", 0.6667, 0.1667, 0.2366], ["C", 0.8333, 0.5, 0.2366], ["C", 0.0, 0.8333, 0.2366], ["C", 0.0, 0.3333, 0.2366], ["H", 0.1667, 0.6667, 0.2602], ["H", 0.3333, 0.0, 0.2602], ["H", 0.1667, 0.1667, 0.2602], ["H", 0.3333, 0.5, 0.2602], ["H", 0.5, 0.8333, 0.2602], ["H", 0.5, 0.3333, 0.2602], ["H", 0.6667, 0.6667, 0.2602], ["H", 0.8333, 0.0, 0.2602], ["H", 0.6667, 0.1667, 0.2602], ["H", 0.8333, 0.5, 0.2602], ["H", 0.0, 0.8333, 0.2602], ["H", 0.0, 0.3333, 0.2602], ["O", 0.9932, 0.807, 0.688], ["Al", 0.6243, 0.9709, 0.9419], ["O", 0.4917, 0.1742, 0.8903], ["O", 0.6429, 0.3256, 0.6412], ["O", 0.1675, 0.2468, 0.794], ["Dy", 0.4039, 0.6844, 0.8631], ["O", 0.4939, 0.9957, 0.6426], ["O", 0.1628, 0.8233, 0.9645], ["O", 0.6903, 0.8477, 0.6474], ["Dy", 0.0276, 0.1671, 0.7556], ["O", 0.0046, 0.3562, 0.7723], ["O", 0.3438, 0.6756, 0.6427], ["Dy", 0.3955, 0.8652, 0.681], ["O", 0.9508, 0.071, 0.6905], ["Al", 0.6199, 0.0367, 0.7335], ["O", 0.625, 0.7839, 0.8745], ["O", 0.8207, 0.3693, 0.7362], ["Al", 0.7487, 0.9681, 0.8775], ["Al", 0.9951, 0.6424, 0.9436], ["O", 0.4225, 0.5765, 0.8218], ["O", 0.5186, 0.5363, 0.7258], ["O", 0.0214, 0.347, 0.685], ["Dy", 0.7499, 0.6697, 0.8862], ["O", 0.1698, 0.9917, 0.8155], ["Al", 0.4793, 0.3208, 0.6627], ["O", 0.9951, 0.7195, 0.8564], ["O", 0.3255, 0.3045, 0.6869], ["Dy", 0.2102, 0.4962, 0.9325], ["O", 0.7975, 0.6365, 0.7303], ["Dy", 0.7084, 0.7456, 0.752], ["O", 0.6773, 0.5773, 0.8433], ["O", 0.8091, 0.385, 0.8593], ["Al", 0.8148, 0.2697, 0.768], ["O", 0.6471, 0.5402, 0.7853], ["Al", 0.3544, 0.3699, 0.7239], ["O", 0.265, 0.6419, 0.7002], ["O", 0.3285, 0.5044, 0.8923], ["Dy", 0.8322, 0.5499, 0.8193], ["O", 0.7558, 0.2992, 0.8028], ["O", 0.179, 0.1536, 0.9124], ["O", 0.1584, 0.8274, 0.6436], ["Al", 0.7595, 0.9585, 0.6818], ["O", 0.8398, 0.1752, 0.6424], ["Al", 0.999, 0.2008, 0.6614], ["O", 0.956, 0.9302, 0.7621], ["Dy", 0.0191, 0.5324, 0.8808], ["O", 0.1973, 0.3687, 0.7335], ["Dy", 0.0681, 0.4793, 0.7251], ["Dy", 0.099, 0.9684, 0.8742], ["Al", 0.3062, 0.8232, 0.9414], ["O", 0.0128, 0.3558, 0.9085], ["O", 0.3371, 0.1604, 0.9646], ["O", 0.6517, 0.8414, 0.9618], ["Dy", 0.6293, 0.4002, 0.7425], ["O", 0.8668, 0.673, 0.9634], ["O", 0.1584, 0.6698, 0.92], ["Al", 0.9703, 0.6934, 0.7175], ["O", 0.0307, 0.0074, 0.9617], ["O", 0.3207, 0.0101, 0.7021], ["Dy", 0.9668, 0.149, 0.9279], ["O", 0.3295, 0.6861, 0.964], ["O", 0.3759, 0.246, 0.7449], ["O", 0.1485, 0.3176, 0.9632], ["O", 0.8783, 0.5714, 0.9117], ["O", 0.8374, 0.6587, 0.6423], ["Al", 0.7546, 0.2322, 0.8383], ["Al", 0.4046, 0.9863, 0.8923], ["O", 0.6148, 0.3865, 0.6921], ["Dy", 0.2765, 0.4913, 0.6718], ["O", 0.1525, 0.3212, 0.6394], ["O", 0.4572, 0.8834, 0.9156], ["O", 0.7383, 0.0498, 0.9106], ["O", 0.5844, 0.4673, 0.9039], ["O", 0.0144, 0.036, 0.6402], ["Al", 0.0814, 0.9006, 0.7813], ["O", 0.4266, 0.3166, 0.828], ["Al", 0.533, 0.4992, 0.8177], ["O", 0.7005, 0.8144, 0.7072], ["Al", 0.3745, 0.0842, 0.738], ["O", 0.561, 0.1563, 0.7456], ["O", 0.9364, 0.5539, 0.6917], ["Al", 0.9976, 0.6717, 0.6596], ["O", 0.7491, 0.0777, 0.8484], ["Dy", 0.3716, 0.32, 0.8833], ["O", 0.0085, 0.5072, 0.9644], ["O", 0.2448, 0.9489, 0.9147], ["Al", 0.2808, 0.7952, 0.7534], ["Al", 0.199, 0.0521, 0.9408], ["O", 0.3404, 0.171, 0.6415], ["O", 0.5012, 0.4906, 0.6451], ["Dy", 0.6956, 0.6349, 0.6827], ["Dy", 0.1549, 0.0302, 0.6752], ["O", 0.4511, 0.8751, 0.7354], ["O", 0.776, 0.0915, 0.7564], ["O", 0.9899, 0.515, 0.6407], ["O", 0.2711, 0.6986, 0.7852], ["Dy", 0.6818, 0.3441, 0.9158], ["O", 0.8984, 0.9419, 0.8881], ["O", 0.8035, 0.1361, 0.9629], ["O", 0.1558, 0.5688, 0.8399], ["O", 0.2549, 0.9476, 0.7634], ["Dy", 0.7924, 0.324, 0.6766], ["Dy", 0.1937, 0.7841, 0.8237], ["O", 0.1798, 0.175, 0.8555], ["O", 0.3485, 0.877, 0.8603], ["O", 0.1063, 0.6986, 0.7382], ["O", 0.0006, 0.7221, 0.7942], ["Dy", 0.2052, 0.4782, 0.801], ["Al", 0.2445, 0.1845, 0.8199], ["O", 0.4847, 0.9826, 0.9643], ["O", 0.6649, 0.3332, 0.9627], ["O", 0.6659, 0.0507, 0.6952]]}, "definitions": "The barrier for holes is the channel's valence edge less the insulator's, and that for electrons is the insulator's conduction edge less the channel's. By our own rule, the glass's valence edge passes over one filled level for every 20 anions, which in oxides usually puts it 0.2 to 0.7 eV under the highest, and with nitrogen can put it further. Its conduction edge passes over up to as many empty levels that are spread over fewer than ten atoms.", "run_times": ["r²SCAN and HSE06 on the channel's crystal in our DFT code (8 atoms): 8 s on 16 vCPUs (Intel Xeon).", "melt, quench and vibrations of the glass with PET-MAD, 6 runs (110 atoms): 908 to 1,233 s each on 4 vCPUs (Intel Xeon).", "r²SCAN relaxation of the glass in our DFT code, 6 runs (110 atoms): 151 to 735 s each on 16 vCPUs (AMD EPYC, Intel Xeon).", "levels of the glass in our DFT code, once with HSE06 and twice with dielectric-dependent PBE0, 6 runs (110 atoms): 207 to 403 s each on 16 vCPUs (AMD EPYC, Intel Xeon).", "melt and quench of the insulator on the channel with PET-MAD, 10 runs (280 atoms): 691 to 2,024 s each on 16 vCPUs (AMD EPYC, Intel Xeon).", "r²SCAN relaxation of the stack in our DFT code, 10 runs (376 atoms): 154 to 596 s each on 16 vCPUs (AMD EPYC, Intel Xeon)."]}